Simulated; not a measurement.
{"material": "Fm-3m Co₂MnSn(110) on I4/mcm Fe₂B(101)", "family": "joints between two conductors", "design": {"substrate": "Fe2B", "film": "Co2MnSn", "fit": 1}, "method": "One abrupt interface between two stoichiometric slabs in vacuum, at 0 K, with the film strained to the substrate. Indices are on the axes of each space group's standard setting. Each crystal was relaxed beforehand in r²SCAN+rVV10 in VASP. The learned potential PET-MAD ranked its faces and endings, and with D3 chose the arrangement, and but for magnetic metals and some other magnets set the film's thinning and inner displacements and each slab's far face, which DFT holds as they are. r²SCAN+rVV10 in our DFT code (PAW, 480 eV, dipole correction) relaxed up to 6 Å on each side of the interface, and the same atoms of each slab alone, for up to three pairs of endings. The values are those of the pair with the highest work of separation less the cost of its two cuts, which is the potential's less what the bare slabs gain in DFT.", "check_against_measurements": {"summary": "The works were compared with published values for 30 pairs. The 6 pairs of solid elements, whose values rest on estimated surface energies, were 0.27 J/m² off (root mean square), but the 24 of a metal on a carbide, nitride or boride, mostly measured as liquid drops and then raised by 28% (the median by which the solid metals' calculated surface energies exceed their liquids' measured surface tensions), were 1.3 J/m² too high on average, and their differences hardly beat predicting none (1.15 against 1.26 J/m²). The work functions of 41 faces, nearly all of elements, were 0.31 eV off, and 0.11 eV too low on average. Works between other compounds, and the distance, are unchecked. About a fifth of the library was added after this comparison: most of its magnets, ordered alloys and semimetals, every crystal of over 24 atoms, and those with Pr, Nd or a noble gas.", "properties": {"work of separation": {"bar": "missed, with an error in a change of 1.18 J/m², against a bar of 0.45 and 1.44 for predicting no change", "least_change_taken_as_resolved": "1.45 J/m²"}, "contact potential": {"bar": "missed, with an error in a change of 0.41 eV, against a bar of 0.30 and 0.82 for predicting no change", "least_change_taken_as_resolved": "0.45 eV"}}}, "warnings": ["r²SCAN often makes a magnetic metal's moments too large, as it may Co₂MnSn's.", "Only one relative direction of the two magnets' spins was tried, with their net moments parallel.", "Nothing tests how far the two crystals would react in time, or whether this interface could be grown. Other faces, endings or oxygen contents can give very different values."], "substrate": {"formula": "Fe2B", "space_group": "I4/mcm", "lattice_lengths_A": [5.081, 5.081, 4.226], "face": "(101)", "cells_in_the_ending": 1, "outer_planes_before_relaxing": "FeB, Fe at 0.5 Å, FeB at 1.8 Å, Fe at 2.2 Å", "on_the_relaxed_bare_face": "each element's outermost atom lies at a depth of 0.0 Å for Fe and 0.4 Å for B", "bare_work_function_eV": 4.23}, "film": {"formula": "Co2MnSn", "space_group": "Fm-3m", "lattice_lengths_A": [5.935, 5.935, 5.935], "face": "(110)", "cells_in_the_ending": 1, "outer_planes_before_relaxing": "Co₂MnSn, Co₂MnSn at 2.1 Å", "on_the_relaxed_bare_face": "each element's outermost atom lies at a depth of 0.0 Å for Sn, 0.1 Å for Co and 0.2 Å for Mn", "note": "The lattice lengths are the unstrained crystal's, and the bare levels the strained film's.", "bare_work_function_eV": 4.56}, "fit": "2 cells of Co₂MnSn(110) on 3 of Fe₂B(101), with [1-10] along [1-1-1], in 50.4 Å² and 111 atoms; the film is strained by +4.8% and −3.6% in the plane and −0.7% along its normal", "values": {"work_of_separation_J_per_m2": 3.8, "shortest_distance_across_A": 2.07, "contact_potential_eV": 0.34}, "standard_errors": {}, "definitions": {"work_of_separation_J_per_m2": "The energy to part the interface into two relaxed slabs, with the film still strained.", "shortest_distance_across_A": "The shortest distance between an atom of the substrate and one of the film.", "contact_potential_eV": "The film's work function less the substrate's, on the bare faces that join."}, "search": ["the learned potential PET-MAD, with D3's dispersion, relaxed 32 placings, and has a work of separation of 4.65 J/m² for this one", "Fe₂B ends, before relaxing and in one cell of its face, in FeB, Fe at 0.5 Å, FeB at 1.8 Å, Fe at 2.2 Å", "Co₂MnSn ends, before relaxing and in one cell of its face, in Co₂MnSn, Co₂MnSn at 2.1 Å", "the potential has no spin, and was given Cr in place of Fe, Ni in place of Co and Cr in place of Mn", "in the search, ferromagnetic Fe₂B kept its bulk's structure throughout", "in the search, magnetic Co₂MnSn kept its bulk's structure throughout"], "other_endings": [], "bonding": "shortest distance across 2.07 Å (Co–B, the film's atom first); contacts within 1.17 times their covalent radii and 0.7 Å of both atoms' shortest: Co–B 6.0 per nm² at 2.07–2.17 Å, Co–Fe 21.8 per nm² at 2.32–2.79 Å, Mn–B 2.0 per nm² at 2.35 Å, Mn–Fe 7.9 per nm² at 2.47–2.80 Å, Sn–B 2.0 per nm² at 2.49 Å, Sn–Fe 11.9 per nm² at 2.72–2.99 Å", "magnetism": ["bulk Co₂MnSn is ferromagnetic, with 1.0 µB on Co and 3.4 µB on Mn and 5.2 µB for each formula unit, which came lowest from 10 collinear starts in VASP's r²SCAN before it was relaxed, by 96 meV for each magnetic atom; longer and non-collinear orders weren't tried, and the real crystal's may differ", "in our DFT code's spheres, which differ from VASP's, its magnetic atoms nearest the interface have 1.4 to 1.8 µB on Co and 3.2 to 3.5 µB on Mn, against 1.6 µB on Co and 3.6 µB on Mn at the bare face; inside the slab they have 1.1 µB on Co and 3.4 µB on Mn", "with spins started as in the bulk, the joined cell has 169.8 µB, and its parts 172.4"], "moments_of_the_structures_atoms_bohr_magnetons": [2.81, -0.19, 2.65, 2.37, -0.17, 2.43, 2.42, -0.18, 2.44, 2.44, -0.18, 2.41, 2.46, -0.18, 2.41, 2.26, -0.14, 2.55, 2.53, -0.12, 2.43, 2.8, -0.19, 2.65, 2.37, -0.17, 2.43, 2.43, -0.18, 2.44, 2.45, -0.18, 2.42, 2.38, -0.15, 2.41, 2.49, -0.16, 2.36, 2.64, -0.18, 2.43, 2.8, -0.19, 2.65, 2.37, -0.17, 2.43, 2.42, -0.18, 2.44, 2.42, -0.17, 2.4, 2.48, -0.17, 2.38, 2.32, -0.13, 2.38, 2.56, -0.15, 2.41, 1.57, 1.58, 3.72, -0.05, 1.16, 1.17, 3.38, -0.05, 1.07, 1.07, 3.38, -0.05, 1.15, 1.17, 3.35, -0.04, 1.27, 1.24, 3.5, -0.04, 1.78, 1.62, 3.25, -0.04, 1.57, 1.57, 3.72, -0.05, 1.14, 1.15, 3.38, -0.05, 1.11, 1.11, 3.35, -0.05, 1.13, 1.13, 3.36, -0.05, 1.25, 1.24, 3.44, -0.05, 1.4, 1.43, 3.49, -0.05], "structure": {"cell_A": [[4.168, 0.0, 0.0], [-0.955, 12.084, 0.0], [0.0, 0.0, 35.84]], "symbols": "Fe B Fe Fe B Fe Fe B Fe Fe B Fe Fe B Fe Fe B Fe Fe B Fe Fe B Fe Fe B Fe Fe B Fe Fe B Fe Fe B Fe Fe B Fe Fe B Fe Fe B Fe Fe B Fe Fe B Fe Fe B Fe Fe B Fe Fe B Fe Fe B Fe Co Co Mn Sn Co Co Mn Sn Co Co Mn Sn Co Co Mn Sn Co Co Mn Sn Co Co Mn Sn Co Co Mn Sn Co Co Mn Sn Co Co Mn Sn Co Co Mn Sn Co Co Mn Sn Co Co Mn Sn", "substrate_atoms": 63, "positions_from_the_learned_potential_A": [[1.74, 3.48, 6.67], [1.72, 1.32, 6.94], [3.81, 1.86, 7.21], [3.81, 4.0, 8.3], [0.65, 0.5, 8.57], [1.7, 2.38, 8.84], [3.77, 1.83, 9.92], [0.65, 3.71, 10.19], [1.66, 0.21, 10.46], [1.66, 2.35, 11.54], [3.75, 2.88, 11.81], [3.73, 0.73, 12.08], [1.63, 0.18, 13.17], [2.68, 2.06, 13.44], [0.59, 2.59, 13.71], [3.69, 0.7, 14.79], [1.61, 1.24, 15.06], [2.66, 3.11, 15.33], [0.56, 2.56, 16.42], [0.54, 0.41, 16.69], [2.62, 0.94, 16.96], [2.82, 7.5, 6.67], [2.79, 5.35, 6.94], [0.71, 5.88, 7.21], [0.71, 8.03, 8.3], [1.72, 4.53, 8.57], [2.77, 6.41, 8.84], [0.67, 5.86, 9.92], [1.72, 7.73, 10.19], [2.74, 4.24, 10.46], [2.74, 6.38, 11.54], [0.65, 6.91, 11.81], [0.63, 4.76, 12.08], [2.7, 4.21, 13.17], [-0.42, 6.09, 13.44], [1.66, 6.62, 13.71], [0.59, 4.73, 14.79], [2.68, 5.26, 15.06], [-0.44, 7.14, 15.33], [1.63, 6.59, 16.42], [1.61, 4.44, 16.69], [3.69, 4.97, 16.96], [-0.28, 11.53, 6.67], [-0.3, 9.38, 6.94], [1.78, 9.91, 7.21], [1.78, 12.05, 8.3], [2.79, 8.56, 8.57], [-0.32, 10.43, 8.84], [1.74, 9.88, 9.92], [2.79, 11.76, 10.19], [-0.36, 8.27, 10.46], [-0.36, 10.41, 11.54], [1.72, 10.94, 11.81], [1.7, 8.79, 12.08], [-0.4, 8.24, 13.17], [0.65, 10.11, 13.44], [2.74, 10.65, 13.71], [1.66, 8.76, 14.79], [-0.42, 9.29, 15.06], [0.63, 11.17, 15.33], [2.7, 10.62, 16.42], [2.68, 8.47, 16.69], [0.59, 9.0, 16.96], [-0.14, 11.7, 29.17], [0.58, 2.63, 29.17], [2.78, 1.12, 29.17], [2.54, 4.15, 29.17], [2.66, 2.63, 27.08], [1.95, 11.7, 27.08], [0.46, 4.15, 27.08], [0.7, 1.12, 27.08], [-0.14, 11.7, 25.0], [0.58, 2.63, 25.0], [2.78, 1.12, 25.0], [2.54, 4.15, 25.0], [2.66, 2.63, 22.92], [1.95, 11.7, 22.92], [0.46, 4.15, 22.92], [0.7, 1.12, 22.92], [-0.14, 11.7, 20.83], [0.58, 2.63, 20.83], [2.78, 1.12, 20.83], [2.54, 4.15, 20.83], [2.66, 2.63, 18.75], [1.95, 11.7, 18.75], [0.46, 4.15, 18.75], [0.7, 1.12, 18.75], [0.34, 5.66, 29.17], [0.1, 8.68, 29.17], [2.31, 7.17, 29.17], [2.07, 10.19, 29.17], [2.19, 8.68, 27.08], [2.42, 5.66, 27.08], [-0.02, 10.19, 27.08], [0.22, 7.17, 27.08], [0.34, 5.66, 25.0], [0.1, 8.68, 25.0], [2.31, 7.17, 25.0], [2.07, 10.19, 25.0], [2.19, 8.68, 22.92], [2.42, 5.66, 22.92], [-0.02, 10.19, 22.92], [0.22, 7.17, 22.92], [0.34, 5.66, 20.83], [0.1, 8.68, 20.83], [2.31, 7.17, 20.83], [2.07, 10.19, 20.83], [2.19, 8.68, 18.75], [2.42, 5.66, 18.75], [-0.02, 10.19, 18.75], [0.22, 7.17, 18.75]], "relaxed_positions_A": [[1.74, 3.48, 6.67], [1.72, 1.32, 6.94], [3.81, 1.86, 7.21], [3.81, 4.0, 8.3], [0.65, 0.5, 8.57], [1.7, 2.38, 8.84], [3.77, 1.83, 9.92], [0.65, 3.71, 10.19], [1.66, 0.21, 10.46], [1.66, 2.35, 11.54], [3.75, 2.88, 11.81], [3.73, 0.73, 12.08], [1.62, 0.2, 13.17], [2.68, 2.08, 13.44], [0.6, 2.6, 13.72], [3.66, 0.71, 14.74], [1.57, 1.25, 15.07], [2.69, 3.14, 15.4], [0.6, 2.6, 16.53], [0.56, 0.45, 16.47], [2.65, 0.91, 16.9], [2.82, 7.5, 6.67], [2.79, 5.35, 6.94], [0.71, 5.88, 7.21], [0.71, 8.03, 8.3], [1.72, 4.53, 8.57], [2.77, 6.41, 8.84], [0.67, 5.86, 9.92], [1.72, 7.73, 10.19], [2.74, 4.24, 10.46], [2.74, 6.38, 11.54], [0.65, 6.91, 11.81], [0.65, 4.76, 12.08], [2.72, 4.2, 13.17], [-0.4, 6.06, 13.45], [1.67, 6.61, 13.71], [0.68, 4.72, 14.82], [2.76, 5.3, 15.0], [-0.4, 7.15, 15.31], [1.71, 6.61, 16.48], [1.68, 4.43, 16.94], [3.76, 5.06, 16.86], [-0.28, 11.53, 6.67], [-0.3, 9.38, 6.94], [1.78, 9.91, 7.21], [1.78, 12.05, 8.3], [2.79, 8.56, 8.57], [-0.32, 10.43, 8.84], [1.74, 9.88, 9.92], [2.79, 11.76, 10.19], [-0.36, 8.27, 10.46], [-0.36, 10.41, 11.54], [1.72, 10.94, 11.81], [1.7, 8.78, 12.07], [-0.4, 8.24, 13.15], [0.66, 10.14, 13.4], [2.73, 10.66, 13.71], [1.62, 8.77, 14.72], [-0.48, 9.31, 15.06], [0.64, 11.15, 15.35], [2.67, 10.62, 16.56], [2.7, 8.53, 16.5], [0.6, 8.99, 16.82], [-0.12, 11.68, 29.21], [0.59, 2.61, 29.21], [2.8, 1.1, 29.21], [2.56, 4.12, 29.21], [2.68, 2.61, 27.13], [1.96, 11.68, 27.13], [0.47, 4.12, 27.13], [0.71, 1.1, 27.13], [-0.12, 11.68, 25.05], [0.59, 2.61, 25.05], [2.8, 1.1, 25.05], [2.56, 4.12, 25.05], [2.7, 2.62, 22.94], [1.94, 11.67, 22.95], [0.47, 4.14, 22.97], [0.72, 1.1, 23.0], [-0.1, 11.7, 20.88], [0.57, 2.62, 20.93], [2.81, 1.09, 20.9], [2.56, 4.13, 20.86], [2.64, 2.93, 18.19], [2.0, 11.59, 18.73], [0.49, 4.05, 18.92], [0.73, 1.17, 18.85], [0.35, 5.63, 29.21], [0.12, 8.66, 29.21], [2.32, 7.14, 29.21], [2.08, 10.17, 29.21], [2.2, 8.66, 27.13], [2.44, 5.63, 27.13], [-0.0, 10.17, 27.13], [0.23, 7.14, 27.13], [0.35, 5.63, 25.05], [0.12, 8.66, 25.05], [2.32, 7.14, 25.05], [2.08, 10.17, 25.05], [2.22, 8.65, 22.95], [2.41, 5.64, 22.95], [-0.0, 10.16, 22.96], [0.23, 7.14, 22.96], [0.37, 5.64, 20.86], [0.09, 8.64, 20.84], [2.31, 7.15, 20.84], [2.09, 10.13, 20.88], [2.27, 8.7, 18.52], [2.29, 5.6, 18.65], [-0.02, 10.25, 18.89], [0.17, 7.13, 18.76]], "largest_force_eV_per_A": 0.036}, "run_times": ["structure search with the learned potential PET-MAD and D3 (111 atoms): 89 s on 16 vCPUs (AMD EPYC).", "r²SCAN+rVV10 relaxation of a slab in our DFT code, 3 runs (48 to 111 atoms): 196 to 2,528 s each on 16 vCPUs (AMD EPYC, Intel Xeon).", "r²SCAN+rVV10 single point of a slab in our DFT code (111 atoms): 726 s on 60 vCPUs (AMD EPYC).", "r²SCAN+rVV10 single point of a slab in our DFT code, 2 runs (48 to 63 atoms): 106 to 154 s each on 16 vCPUs (AMD EPYC)."]}